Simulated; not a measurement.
{"formula": "Li2LaInO4", "space_group": "I-42m", "property": "spin–orbit splittings at the band edges", "method": {"name": "r²SCAN with spin–orbit coupling", "program": "dft", "known_error": "In our tests on 11 semiconductors with no atom heavier than tellurium, r²SCAN's split-off energies were typically 5% under the measured ones (in Carrier and Wei, arXiv:cond-mat/0403409), while its gaps are usually too narrow, and its spin splittings have had only one test against measurement (Sakano et al., arXiv:1205.3005)."}, "notes": ["The bands, and so the gap, were made self-consistent with spin–orbit coupling, with no atom moved.", "Coordinates of k are in the reciprocal axes of the conventional cell.", "The remaining notes are on the crystal's structure and ground state.", "The gap in r²SCAN is typically 20 to 30% too narrow, by our tests."], "structure": {"cell": {"a": 5.404, "c": 6.861}, "sites": [["Li", "4d", 0, 0.5, 0.25], ["La", "2a", 0, 0, 0], ["In", "2b", 0, 0, 0.5], ["O", "8i", 0.2254, 0.2254, 0.3335]], "relaxed_in": "r²SCAN", "starting_structure": "a calculated one from the Alexandria database"}, "values": {"r²SCAN_gap_without_the_coupling_eV": 3.7, "r²SCAN_gap_with_the_coupling_eV": 3.66, "valence_top_at": "near k = (0.25, 0, 0)", "conduction_bottom_at": "Γ", "valence_spin_splitting_meV": 65, "conduction_spin_splitting_meV": 0, "conduction_spin_splitting_coefficient_α_eV_Å": "under 0.05"}, "ground_state": {"method": "r²SCAN", "program": "dft", "energy_above_hull_meV_per_atom": 49, "magnetic_order": "none"}, "notes_on_the_results": {"notes": ["Without the coupling, neither edge is a threefold level that lies clear of the other bands, so no split-off energy is given.", "Spins at the valence edge: the band's two branches lie 65 meV apart. The edge is a valley away from the k-points at which time reversal makes them meet, so it has no linear coefficient.", "Spins at the conduction edge: the band's two branches lie within 1 meV of each other. Near Γ they have no splitting that is linear in k, or one with a coefficient under 0.05 eV Å."]}, "run_times": {"this_property": ["r²SCAN+SOC single point with band energies (8 atoms, 5×5×5 k-mesh, with a search for the band edges over many further k-points): 10 s on 16 vCPUs (Intel Xeon)."]}}